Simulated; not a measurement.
{"formula": "CeCd2MnO6", "space_group": "P2_1/c", "property": "electric field gradients and quadrupole couplings", "method": {"name": "r²SCAN+U (U = 1 eV on Ce and 1.7 eV on Mn)", "program": "dft", "known_error": "In our tests on 74 crystals, none a known magnet or with a U, 83 quadrupole couplings lay typically 10% from the measured ones, but small ones can be far off, and in four salts with nearly degenerate d orbitals Fe's Mössbauer splittings were mostly 1.6 to 3 times too large."}, "notes": ["The gradients are for atoms at rest. Vzz is the tensor's principal value of largest size. A coupling is the size of eQVzz/h, for the isotope's tabulated quadrupole moment Q (Stone, IAEA, INDC(NDS)-0833, 2021). A site's number counts its element's sites in the structure's order.", "Spin–orbit coupling is left out, which can move the gradients at and beside Ce. In our tests it moved some heavy elements' by next to nothing, and Bi's in Bi₂Se₃ by over half.", "The gradients are those of the magnetic state, whose order, uneven filling of the orbitals or slight distortion can give a site a gradient or an asymmetry that the structure's symmetry forbids. Where it makes a site's atoms differ, the largest is given. An NQR line leaves out the hyperfine field of that order, which would split it.", "The remaining notes are on the crystal's structure and ground state.", "In our tests on oxides, the gap in r²SCAN with a U missed measured ones by 0.5 eV on average, and was about as often too wide as too narrow.", "r²SCAN+U can choose the wrong magnetic order, or give one to a crystal that really has none."], "caution": "Some of these results are doubtful; see the notes after them.", "values": {"sites": {"Ce": {"Vzz_1e21_V_per_m2": null}, "Cd": {"Vzz_1e21_V_per_m2": -7.23, "asymmetry": 0.19}, "Mn": {"Vzz_1e21_V_per_m2": 1.11, "asymmetry": 0.86, "Vzz_axis": "at 85° to its shortest bond (to O)", "isotope": "55Mn", "quadrupole_coupling_size_MHz": 8.88, "highest_NQR_line_MHz": 2.4}, "O1": {"Vzz_1e21_V_per_m2": -4.94, "asymmetry": 0.98, "isotope": "17O", "quadrupole_coupling_size_MHz": 3.06, "highest_NQR_line_MHz": 0.811}, "O2": {"Vzz_1e21_V_per_m2": 4.72, "asymmetry": 0.34, "isotope": "17O", "quadrupole_coupling_size_MHz": 2.92, "highest_NQR_line_MHz": 0.859}, "O3": {"Vzz_1e21_V_per_m2": 5.76, "asymmetry": 0.32, "isotope": "17O", "quadrupole_coupling_size_MHz": 3.57, "highest_NQR_line_MHz": 1.05}}}, "structure": {"cell": {"a": 5.466, "b": 5.627, "c": 9.611, "beta": 124.18}, "sites": [["Ce", "2a", 0, 0, 0], ["Cd", "4e", 0.2581, 0.0446, 0.7472], ["Mn", "2d", 0.5, 0, 0.5], ["O", "4e", 0.1625, 0.059, 0.2739], ["O", "4e", 0.2659, 0.6777, 0.052], ["O", "4e", 0.3984, 0.2172, 0.0682]], "relaxed_in": "r²SCAN+U (U = 1 eV on Ce and 1.7 eV on Mn)", "starting_structure": "a calculated one from the Alexandria database"}, "ground_state": {"method": "r²SCAN+U", "program": "dft", "energy_above_hull_meV_per_atom": 108, "magnetic_order": "antiferromagnetic"}, "notes_on_the_results": {"notes": ["In 10²¹ V/m², Vzz comes out as +12.0 (asymmetry 0.48) at Ce. That isn't given as a value, since the f shell may be partly filled, and this calculation can't be relied on for which of its orbitals are filled.", "By Löwdin's projections, Mn's d orbitals hold 4.94 electrons, and dxy + dx²−y² − (dxz + dyz)/2 − dz² is 0.00, with z along the axis of Vzz. These counts move charge from anions to cations, so they compare only between sites with like neighbours, and to about 0.03 electron. A positive imbalance makes Vzz more positive, but uneven p orbitals, which aren't counted, often outweigh it.", "Where the asymmetry is near 1, Vzz's sign and axis say little."]}, "run_times": {"this_property": ["r²SCAN+U single point with electric field gradients (20 atoms, 150 k-points, spin-polarised): 74 s on 16 vCPUs (Intel Xeon).", "r²SCAN+U single point (20 atoms, 150 k-points, spin-polarised): 1.9 min on 16 vCPUs (Intel Xeon).", "Together these used 49 vCPU-minutes."]}}